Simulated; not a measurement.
{"formula": "Zn2TaN3", "space_group": "Cmc2_1", "property": "point defect", "of": {"defect": "N vacancy", "site": ["N", "8b", 0.1596, 0.1699, 0.3776]}, "method": {"name": "HSE06 supercell at one k-point, with the atoms held where r²SCAN left them after a search in PBEsol, and corrected for its size", "program": "VASP 6.6.1, with our DFT code for the band gap and the permittivities, and pydefect 0.10.1 for the correction", "known_error": "Seven anion vacancies' levels were 0.5 eV from measured ones on average."}, "notes": ["The remaining notes are on the crystal's structure and ground state.", "The gap in r²SCAN is typically 20 to 30% too narrow, by our tests."], "caution": "Some of these results are doubtful; see the notes after them.", "structure": {"cell": {"a": 9.798, "b": 5.733, "c": 5.376}, "sites": [["Zn", "8b", 0.1721, 0.1616, 0], ["Ta", "4a", 0, 0.3298, 0.4902], ["N", "4a", 0, 0.3462, 0.8588], ["N", "8b", 0.1596, 0.1699, 0.3776]], "relaxed_in": "r²SCAN", "starting_structure": "a calculated one from the Materials Project"}, "values": {"host_band_gap_eV": 3.5, "stable_charges": [3, 2, 1, 0, -1, -2], "transition_levels": [{"charges": "+3/+2", "above_valence_band_eV": 0.05, "below_conduction_band_eV": 3.44}, {"charges": "+2/+1", "above_valence_band_eV": 0.68, "below_conduction_band_eV": 2.82}, {"charges": "+1/0", "above_valence_band_eV": 2.55, "below_conduction_band_eV": 0.95}, {"charges": "0/-1", "above_valence_band_eV": 3.0, "below_conduction_band_eV": 0.49}, {"charges": "-1/-2", "above_valence_band_eV": 3.37, "below_conduction_band_eV": 0.13}]}, "ground_state": {"method": "r²SCAN", "program": "our DFT code", "energy_above_hull_meV_per_atom": 0, "magnetic_order": "none"}, "notes_on_the_results": {"notes": ["Charges from +3 to −3 were calculated, in a supercell of 72 atoms whose images lie 9.8 Å apart. There, at one mean-value k-point, away from Γ, VASP relaxed 18 defect structures with PBEsol, and then, with r²SCAN, the best at each charge that the defect held. A relaxation stops, often at its first step in the second functional, once it is predicted to gain under 4 meV more in the first or 8 meV in the second, and that gain is counted. One that runs out of steps may have up to 50 meV left. The size correction (after Kumagai and Oba) uses a static permittivity of 11.3 to 12.6 by axis. Of two sites it is on the one that is lowest at a charge of +3, by 1.52 eV in PBEsol. Its other charges were started only there, and on another site its levels may differ.", "VASP then ran HSE06 on seven of the defect's structures and on the perfect cell, with the atoms held. Those are the states that were stable in r²SCAN or might become so, and the hybrid hasn't tested any other charge. The valence-band top is the perfect cell's highest level, moved by r²SCAN's step from its k-point to the true top, and the gap of 3.5 eV is HSE06's by our DFT code. These values leave out spin–orbit coupling, which narrows the ground state's gap by 0.04 eV.", "As the Fermi level rises through the gap, the defect's charge goes from +3 to +2, then +1, then 0, then −1, then −2. (+3/+2) lies 0.05 eV above the valence-band top and 3.44 eV below the conduction-band bottom. (+2/+1) lies 0.68 eV above the valence-band top and 2.82 eV below the conduction-band bottom. (+1/0) lies 2.55 eV above the valence-band top and 0.95 eV below the conduction-band bottom. (0/−1) lies 3.00 eV above the valence-band top and 0.49 eV below the conduction-band bottom. (−1/−2) lies 3.37 eV above the valence-band top and 0.13 eV below the conduction-band bottom.", "Counting from the valence-band top, the study from r²SCAN's energies, in the same gap, has (+3/+2) at 0.19 eV; (+2/+1) at 0.73 eV; (+1/0) at 2.49 eV; (0/−1) at 2.95 eV; (−1/−2) at 3.29 eV.", "At a charge of +3, its nearest Ta (at first 1.91 Å away) moves about 0.1 Å inwards, and its 3 nearest Zn (at first 2.02 Å away) move about 0.45 Å outwards. At a charge of +2, with one unpaired electron and 52% of the atoms' spin on one Ta, its nearest Ta (at first 1.91 Å away) moves about 0.1 Å inwards, and its 3 nearest Zn (at first 2.02 Å away) move about 0.3 Å outwards. At a charge of +1, its nearest Ta (at first 1.91 Å away) moves about 0.1 Å inwards, and its 3 nearest Zn (at first 2.02 Å away) move about 0.05 Å inwards. At a charge of 0, with one unpaired electron and 51% of the atoms' spin on one Ta, its nearest Ta (at first 1.91 Å away) moves about 0.1 Å inwards, and its 3 nearest Zn (at first 2.02 Å away) move about 0.15 Å inwards. At a charge of −1, its nearest Ta (at first 1.91 Å away) moves about 0.15 Å inwards, and its 3 nearest Zn (at first 2.02 Å away) move about 0.2 Å inwards.", "At a charge of −2, HSE06 leaves a force of 1.0 eV/Å, net of any in the perfect cell, on an atom, so that state might gain up to some tenths of an eV by relaxing.", "That near the valence-band top, and at so high a charge, (+3/+2) may not lie in the gap at all, given the error of the correction for the cell's size. That near the conduction-band bottom, and at so high a charge, (−1/−2) may not lie in the gap at all, given the error of the correction for the cell's size.", "HSE06 often makes so wide a gap too narrow, by a few tenths of an eV or, in the widest, by over 2 eV, so levels may lie further from one edge or both than is given, and one just inside the true gap may be missed."]}, "run_times": {"this_property": ["Our DFT code, r²SCAN single point (12 atoms, 72 k-points): 10 s on 4 vCPUs (AMD EPYC).", "Our DFT code, HSE06 single point with band energies (12 atoms, 64 k-points, bands at 2 k-points): 38 s on 16 vCPUs (AMD EPYC).", "Our DFT code, r²SCAN single point with band energies (12 atoms, 126 k-points, bands at 4 k-points): 13 s on 4 vCPUs (AMD EPYC).", "Our DFT code, r²SCAN DFPT Γ-point phonons, permittivity and Born charges with their ground state (12 atoms, 90 k-points, further k-points of its own for the field's response): 39 s on 16 vCPUs (Intel Xeon).", "pydefect, finite-size charge corrections, 27 runs: 2 to 3 s each on 4 vCPUs (AMD EPYC), summing to 70 s.", "Its runs, timed or not, include those on the perfect crystal, and the semilocal search for the defect's structures."]}}